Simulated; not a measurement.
{"material": "amorphous Ge₂₅Sb₂₅Se₂₈Te₂₂", "family": "selector and phase-change alloys", "design": {"base": "Sb", "second": "Ge", "second_percent": 25, "third": "Se", "third_percent": 28, "fourth": "Te", "fourth_percent": 22}, "nominal_atomic_percent": {"Ge": 25.0, "Sb": 25.0, "Se": 28.0, "Te": 22.0}, "method": "One cell of this glass, which learned potentials quenched from the melt and DFT then relaxed. One cell's values scatter about the glass's. The melts were cooled under a load, which was chosen to bring six trial glasses near their measured densities. So fast a quench leaves more disorder than a real glass has, and the composition may really crystallise or unmix. VASP then calculated the cells in r²SCAN+rVV10 at one k-point, without spin. A cell counts as relaxed if no force is over 0.15 eV/Å. A learned potential proposes how the ions follow a strain or a field, and directions in which it slides are pinned. That can leave one cell's modulus a fifth too high. The moduli are Voigt's averages, an upper bound. Neighbours are counted within 0.4 Å of the sum of their covalent radii but not across four-membered rings, and their means are over the atoms. The mean bond length averages each kind of bond's median. The formation energy is from the elements' crystals and molecules, whose runs had their own cutoff and k-meshes, with no correction. The electrons' responses are plain r²SCAN's. The spectrum is of independent electrons on a finer mesh, with the empty bands raised by HSE06's shift. Tauc's line is fitted where α is 100,000 to 400,000 per cm. The index is at 1550 nm, from that spectrum alone. The index leaves out the defects' absorption, below the Tauc gap or under 0.25 eV in r²SCAN. A nearly gapless cell's index can be a fifth from the others'.", "check_against_measurements": {"summary": "Against measurements on chalcogenide films and glasses, this method's mean error, and its root-mean-square error in a change, were: density 3% low and 4% (32 cases, and 1 with no value); Young's modulus 14% low and 20% (32 cases); index 7% high and 11% (18 cases); dielectric constant κ 4% high and 24% (8 cases, and 2 with no value); Tauc gap 22% low and 29% (27 cases). Over amorphous materials of all sorts, they were 1% high and 2% for 50 bond lengths, and 1% high and 13% for 53 coordination numbers. Between like materials the Tauc gap did no better than predicting no change. There were too few cases to judge dielectric constant κ. No formation energy or thermal conductivity was compared.", "properties": {"density": {"bar": "met", "least_change_taken_as_resolved": "10%"}, "Young's modulus": {"bar": "missed, with an error in a change of 20%, against a bar of 13% and 44% for predicting no change", "least_change_taken_as_resolved": "22%"}, "refractive index": {"bar": "missed, with an error in a change of 11%, against a bar of 3.5% and 22% for predicting no change", "least_change_taken_as_resolved": "13%"}, "mean bond length": {"bar": "missed, with an error in a change of 2.7% among films, against a bar of 2% and 22% for predicting no change", "least_change_taken_as_resolved": "4%"}, "mean coordination number": {"bar": "missed, with an error in a change of 13% (15% among films), against a bar of 10% and 69% for predicting no change", "least_change_taken_as_resolved": "17%"}}, "failed": {"Tauc gap, between like materials": "an error in a change of 29%, against a bar of 9% and 24% for predicting no change"}}, "atoms_in_the_cell": {"Ge": 26, "Sb": 26, "Se": 29, "Te": 23}, "density_g_per_cm3": 5.384, "youngs_modulus_gpa": 25.024, "mean_coordination": 2.827, "mean_bond_length_angstrom": 2.679, "formation_energy_ev_per_atom": -0.053, "bulk_modulus_gpa": 21.713, "shear_modulus_gpa": 9.566, "failures": [], "structure_from_the_learned_potential": {"cubic_cell_side_angstrom": 14.58, "positions_angstrom": {"Ge": [[9.946, 9.324, 7.514], [3.55, 8.086, 5.27], [0.257, 1.857, 11.772], [8.277, 2.801, 12.605], [7.524, 2.83, 1.835], [11.284, 7.043, 4.714], [5.939, 9.084, 14.344], [10.961, 6.131, 2.376], [5.474, 0.686, 8.439], [9.38, 0.92, 3.952], [5.279, 14.231, 11.78], [9.775, 3.973, 1.773], [11.952, 0.157, 11.438], [7.647, 1.745, 5.577], [2.041, 2.658, 13.326], [10.582, 12.202, 13.818], [5.761, 4.03, 10.457], [8.021, 12.054, 5.232], [1.2, 10.711, 7.962], [4.828, 12.718, 3.992], [2.725, 8.843, 7.517], [0.682, 7.698, 10.717], [3.978, 2.109, 3.525], [9.571, 0.963, 8.563], [12.712, 7.638, 10.112], [0.786, 1.592, 6.126]], "Sb": [[5.48, 11.581, 7.896], [5.896, 9.168, 2.446], [5.813, 7.201, 6.363], [13.403, 5.843, 14.148], [5.877, 13.198, 14.178], [4.901, 9.006, 9.049], [12.835, 9.578, 1.208], [1.671, 1.167, 0.908], [2.43, 4.559, 8.761], [6.196, 3.495, 4.035], [13.019, 3.235, 8.368], [7.638, 6.656, 4.147], [6.88, 10.953, 12.666], [13.27, 11.09, 4.953], [4.427, 2.223, 12.064], [1.279, 12.426, 4.561], [2.242, 6.084, 2.12], [9.417, 8.159, 11.162], [10.784, 0.858, 0.478], [9.921, 5.351, 8.366], [13.896, 13.225, 0.252], [3.807, 10.67, 11.402], [3.382, 11.729, 14.296], [12.275, 14.012, 6.756], [4.406, 4.655, 6.417], [5.149, 5.873, 13.841]], "Se": [[0.078, 3.818, 6.224], [6.472, 14.074, 5.484], [2.31, 6.069, 4.944], [4.115, 5.759, 10.378], [1.184, 7.169, 8.261], [7.063, 0.257, 10.335], [3.91, 8.243, 13.449], [10.956, 12.799, 1.484], [5.445, 10.67, 5.5], [10.26, 13.393, 4.616], [13.48, 10.413, 7.448], [9.194, 10.284, 13.754], [11.111, 1.739, 6.608], [11.332, 9.659, 10.257], [10.268, 3.571, 14.024], [2.039, 12.754, 7.141], [8.462, 7.566, 8.605], [4.227, 0.41, 1.925], [11.158, 6.219, 11.346], [6.396, 3.136, 14.378], [9.728, 14.156, 12.711], [0.341, 11.399, 1.747], [4.826, 5.953, 1.885], [8.259, 0.53, 1.708], [11.183, 2.316, 2.984], [3.719, 13.082, 10.334], [7.407, 7.207, 14.173], [7.683, 4.968, 11.465], [11.071, 7.374, 0.35]], "Te": [[10.799, 2.456, 10.526], [6.581, 3.239, 8.077], [0.225, 8.314, 14.264], [3.105, 9.415, 3.024], [13.397, 5.081, 2.291], [14.518, 4.355, 10.662], [12.844, 11.546, 12.786], [11.031, 13.295, 9.308], [9.325, 8.94, 4.742], [9.32, 4.784, 5.573], [13.66, 8.476, 3.794], [1.678, 13.658, 13.164], [3.08, 1.759, 9.625], [12.337, 6.649, 7.664], [6.891, 11.827, 2.393], [1.852, 5.209, 13.782], [13.607, 2.2, 14.183], [8.324, 11.449, 8.128], [14.411, 0.643, 8.425], [0.942, 10.513, 10.596], [14.211, 0.209, 4.21], [3.359, 1.142, 5.916], [1.736, 3.322, 2.918]]}}, "structure_relaxed_by_dft": {"cubic_cell_side_angstrom": 14.69, "positions_angstrom": {"Ge": [[10.073, 9.308, 7.591], [3.569, 8.174, 5.394], [0.092, 1.802, 11.87], [8.311, 2.794, 12.787], [7.672, 2.882, 1.915], [11.423, 6.951, 4.834], [5.908, 9.219, 14.585], [11.113, 6.098, 2.455], [5.542, 0.886, 8.358], [9.603, 0.957, 4.11], [5.432, 14.452, 11.8], [9.931, 3.964, 1.771], [11.989, 0.222, 11.557], [7.818, 1.708, 5.75], [1.934, 2.641, 13.431], [10.606, 12.275, 13.823], [5.829, 4.143, 10.657], [8.186, 12.076, 5.314], [0.896, 10.745, 7.725], [4.99, 12.773, 4.136], [2.662, 9.038, 7.577], [0.64, 7.922, 10.774], [4.092, 2.121, 3.529], [9.634, 0.887, 8.508], [12.783, 7.637, 10.286], [0.84, 1.529, 6.189]], "Sb": [[5.612, 11.791, 8.064], [6.043, 9.265, 2.583], [5.832, 7.227, 6.491], [13.736, 5.468, 14.127], [6.199, 13.539, 14.213], [4.745, 9.335, 9.274], [12.668, 9.397, 1.056], [1.782, 1.124, 0.967], [2.507, 4.733, 8.837], [6.339, 3.445, 4.14], [13.168, 3.191, 8.466], [7.664, 6.631, 4.283], [6.696, 11.091, 12.817], [13.447, 11.181, 4.403], [4.388, 2.263, 12.06], [1.312, 12.583, 4.368], [2.346, 6.227, 2.26], [9.447, 8.292, 11.213], [10.791, 0.751, 0.512], [9.959, 5.362, 8.55], [14.043, 13.226, 0.301], [3.393, 10.825, 11.604], [3.788, 12.06, 14.547], [12.393, 14.048, 6.724], [4.404, 4.696, 6.485], [5.142, 6.009, 14.08]], "Se": [[0.27, 3.785, 6.382], [6.686, 14.11, 5.593], [2.222, 6.238, 4.958], [4.187, 5.86, 10.551], [1.212, 7.25, 8.334], [7.128, 0.354, 10.248], [3.811, 8.339, 13.89], [11.029, 12.791, 1.4], [5.597, 10.782, 5.674], [10.393, 13.44, 4.599], [13.329, 10.58, 6.979], [9.191, 10.381, 13.677], [11.226, 1.684, 6.589], [11.454, 9.687, 10.308], [10.383, 3.486, 14.126], [1.949, 12.737, 6.997], [8.532, 7.584, 8.659], [4.336, 0.466, 1.851], [11.112, 6.3, 11.497], [6.539, 3.293, 14.591], [9.712, 14.289, 12.828], [0.409, 11.378, 1.683], [4.923, 5.919, 2.027], [8.397, 0.546, 1.81], [11.359, 2.303, 2.981], [3.8, 13.189, 10.511], [7.368, 7.351, 14.155], [7.809, 4.991, 11.627], [10.74, 7.625, 0.696]], "Te": [[10.825, 2.447, 10.438], [6.543, 3.516, 8.178], [14.526, 8.269, 13.959], [3.255, 9.527, 3.147], [13.613, 5.2, 2.276], [14.481, 4.293, 10.807], [12.926, 11.756, 12.808], [11.17, 13.414, 9.404], [9.47, 8.865, 4.798], [9.444, 4.825, 5.687], [13.758, 8.463, 3.578], [1.783, 13.695, 13.368], [3.181, 1.837, 9.592], [12.457, 6.533, 7.857], [7.041, 11.904, 2.476], [1.87, 5.243, 13.836], [13.808, 2.219, 14.396], [8.453, 11.425, 8.37], [14.536, 0.522, 8.455], [0.484, 10.648, 10.293], [14.236, 0.237, 4.267], [3.39, 0.983, 5.864], [1.848, 3.389, 2.939]]}}, "run_times": ["melt and quench on a learned NEP in LAMMPS, and an anneal on PET-MAD-S 1.6, 6 runs (96 to 104 atoms): 905 to 1,396 s each on 4 vCPUs (AMD EPYC).", "r²SCAN+rVV10 relaxation in VASP, 6 runs (96 to 104 atoms): 670 to 2,242 s each on 16 vCPUs (AMD EPYC).", "r²SCAN response to a field in VASP, with no result: 6,214 s on 16 vCPUs (AMD EPYC).", "r²SCAN+rVV10 elastic constants in VASP, 6 runs (96 to 104 atoms): 800 to 2,424 s each on 16 vCPUs (AMD EPYC).", "HSE06 levels in VASP, 4 runs (96 to 104 atoms): 202 to 351 s each on 16 vCPUs (AMD EPYC).", "r²SCAN optical spectrum in VASP, 4 runs (96 to 104 atoms): 440 to 820 s each on 16 vCPUs (AMD EPYC, Intel Xeon).", "r²SCAN response to a field in VASP, 3 runs (96 to 104 atoms): 3,232 to 4,228 s each on 16 vCPUs (AMD EPYC, Intel Xeon).", "r²SCAN+rVV10 force constants in VASP, 3 runs (96 to 104 atoms): 713 to 943 s each on 16 vCPUs (AMD EPYC, Intel Xeon)."]}